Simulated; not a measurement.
{"formula": "La2SnO5", "space_group": "Pbam", "property": "infrared spectrum", "method": {"name": "r²SCAN, from the harmonic vibrations at Γ and the Born charges", "program": "dft", "known_error": "In our tests of r²SCAN on 200 measured infrared and Raman lines of 41 crystals, half of the frequencies were within 1.6% and nine in ten within 7%, soft ones worst, but no intensity was compared with a measurement."}, "notes": ["By symmetry, the optical modes are 6Ag + 6B1g + 3B2g + 3B3g, seen in Raman spectra alone; 4B1u + 9B2u + 9B3u, seen in infrared spectra alone; and 5Au, seen in neither.", "Only a few kinds of bond are examined in naming a mode's motion, so it may also stretch others.", "The lines are at their harmonic, transverse frequencies. Stability away from Γ wasn't calculated. Intensities are areas, averaged over directions and for a mole of the formula as it's written. A relative one has the largest as 100, and is null where symmetry forbids the line. Brackets give the direction of the field that is absorbed. Only the main shares of the kinetic energy are given.", "The values leave out spin–orbit coupling.", "The remaining notes are on the crystal's structure and ground state.", "The gap in r²SCAN is typically 20 to 30% too narrow, by our tests."], "values": {"infrared_active_lines": 22, "strongest_line_cm-1": 269, "its_intensity_km_per_mol": 1883, "total_intensity_km_per_mol": 7154, "highest_polar_longitudinal_frequency_cm-1": 606, "lines": [{"frequency_cm-1": 71, "symmetry": "Ag", "relative_intensity": null, "raman_active": true, "kinetic_energy": "La 94%"}, {"frequency_cm-1": 79, "symmetry": "Au", "relative_intensity": null, "raman_active": false, "kinetic_energy": "La 90%"}, {"frequency_cm-1": 82, "symmetry": "B3u (∥ a)", "relative_intensity": 0, "raman_active": false, "kinetic_energy": "La 67%, Sn 25%"}, {"frequency_cm-1": 95, "symmetry": "B2g", "relative_intensity": null, "raman_active": true, "kinetic_energy": "La 98%"}, {"frequency_cm-1": 95, "symmetry": "B3g", "relative_intensity": null, "raman_active": true, "kinetic_energy": "La 100%"}, {"frequency_cm-1": 100, "symmetry": "B2u (∥ b)", "relative_intensity": 0, "raman_active": false, "kinetic_energy": "Sn 67%, O 21%"}, {"frequency_cm-1": 111, "symmetry": "Au", "relative_intensity": null, "raman_active": false, "kinetic_energy": "Sn 83%"}, {"frequency_cm-1": 125, "symmetry": "B1u (∥ c)", "relative_intensity": 2, "raman_active": false, "kinetic_energy": "Sn 60%, La 35%"}, {"frequency_cm-1": 146, "symmetry": "B3u (∥ a)", "relative_intensity": 13, "raman_active": false, "kinetic_energy": "Sn 43%, La 40%, O 17%"}, {"frequency_cm-1": 153, "symmetry": "B2u (∥ b)", "relative_intensity": 16, "raman_active": false, "kinetic_energy": "La 38%, Sn 36%, O 26%"}, {"frequency_cm-1": 168, "symmetry": "B3u (∥ a)", "relative_intensity": 0, "raman_active": false, "kinetic_energy": "Sn 50%, La 28%, O 23%"}, {"frequency_cm-1": 172, "symmetry": "B2u (∥ b)", "relative_intensity": 3, "raman_active": false, "kinetic_energy": "La 74%, O 24%"}, {"frequency_cm-1": 173, "symmetry": "B1g", "relative_intensity": null, "raman_active": true, "kinetic_energy": "La 97%"}, {"frequency_cm-1": 194, "symmetry": "B1g", "relative_intensity": null, "raman_active": true, "kinetic_energy": "La 80%, O 20%"}, {"frequency_cm-1": 202, "symmetry": "Ag", "relative_intensity": null, "raman_active": true, "kinetic_energy": "La 96%"}, {"frequency_cm-1": 227, "symmetry": "B3u (∥ a)", "relative_intensity": 53, "raman_active": false, "kinetic_energy": "O 83%"}, {"frequency_cm-1": 232, "symmetry": "B2u (∥ b)", "relative_intensity": 8, "raman_active": false, "kinetic_energy": "O 76%, Sn 17%"}, {"frequency_cm-1": 242, "symmetry": "Ag", "relative_intensity": null, "raman_active": true, "kinetic_energy": "O 92%"}, {"frequency_cm-1": 255, "symmetry": "B1g", "relative_intensity": null, "raman_active": true, "kinetic_energy": "O 84%, La 16%"}, {"frequency_cm-1": 269, "symmetry": "B1u (∥ c)", "relative_intensity": 100, "raman_active": false, "kinetic_energy": "O 85%"}, {"frequency_cm-1": 276, "symmetry": "B2u (∥ b)", "relative_intensity": 44, "raman_active": false, "kinetic_energy": "O 96%"}, {"frequency_cm-1": 286, "symmetry": "B2g", "relative_intensity": null, "raman_active": true, "kinetic_energy": "O 98%"}, {"frequency_cm-1": 293, "symmetry": "Au", "relative_intensity": null, "raman_active": false, "kinetic_energy": "O 94%"}, {"frequency_cm-1": 303, "symmetry": "B3g", "relative_intensity": null, "raman_active": true, "kinetic_energy": "O 100%"}, {"frequency_cm-1": 317, "symmetry": "B3u (∥ a)", "relative_intensity": 3, "raman_active": false, "kinetic_energy": "O 89%"}, {"frequency_cm-1": 337, "symmetry": "B2u (∥ b)", "relative_intensity": 46, "raman_active": false, "kinetic_energy": "O 63%, Sn 35%"}, {"frequency_cm-1": 344, "symmetry": "Au", "relative_intensity": null, "raman_active": false, "kinetic_energy": "O 95%"}, {"frequency_cm-1": 346, "symmetry": "B3u (∥ a)", "relative_intensity": 4, "raman_active": false, "kinetic_energy": "O 93%"}, {"frequency_cm-1": 358, "symmetry": "B1u (∥ c)", "relative_intensity": 41, "raman_active": false, "kinetic_energy": "O 97%"}, {"frequency_cm-1": 359, "symmetry": "Ag", "relative_intensity": null, "raman_active": true, "kinetic_energy": "O 99%"}, {"frequency_cm-1": 361, "symmetry": "B3g", "relative_intensity": null, "raman_active": true, "kinetic_energy": "O 100%", "motion": "stretches Sn–O"}, {"frequency_cm-1": 363, "symmetry": "B2g", "relative_intensity": null, "raman_active": true, "kinetic_energy": "O 100%", "motion": "stretches Sn–O"}, {"frequency_cm-1": 415, "symmetry": "B3u (∥ a)", "relative_intensity": 30, "raman_active": false, "kinetic_energy": "O 85%", "motion": "stretches Sn–O"}, {"frequency_cm-1": 425, "symmetry": "B1u (∥ c)", "relative_intensity": 0, "raman_active": false, "kinetic_energy": "O 96%", "motion": "stretches Sn–O"}, {"frequency_cm-1": 431, "symmetry": "Au", "relative_intensity": null, "raman_active": false, "kinetic_energy": "O 96%", "motion": "stretches Sn–O"}, {"frequency_cm-1": 437, "symmetry": "B2u (∥ b)", "relative_intensity": 3, "raman_active": false, "kinetic_energy": "O 87%"}, {"frequency_cm-1": 438, "symmetry": "Ag", "relative_intensity": null, "raman_active": true, "kinetic_energy": "O 100%", "motion": "stretches Sn–O"}, {"frequency_cm-1": 470, "symmetry": "B3u (∥ a)", "relative_intensity": 0, "raman_active": false, "kinetic_energy": "O 98%"}, {"frequency_cm-1": 473, "symmetry": "B1g", "relative_intensity": null, "raman_active": true, "kinetic_energy": "O 99%"}, {"frequency_cm-1": 503, "symmetry": "B2u (∥ b)", "relative_intensity": 8, "raman_active": false, "kinetic_energy": "O 93%", "motion": "stretches Sn–O"}, {"frequency_cm-1": 510, "symmetry": "B1g", "relative_intensity": null, "raman_active": true, "kinetic_energy": "O 96%"}, {"frequency_cm-1": 531, "symmetry": "B2u (∥ b)", "relative_intensity": 5, "raman_active": false, "kinetic_energy": "O 98%"}, {"frequency_cm-1": 564, "symmetry": "B1g", "relative_intensity": null, "raman_active": true, "kinetic_energy": "O 98%", "motion": "stretches Sn–O"}, {"frequency_cm-1": 565, "symmetry": "Ag", "relative_intensity": null, "raman_active": true, "kinetic_energy": "O 100%", "motion": "stretches Sn–O"}, {"frequency_cm-1": 594, "symmetry": "B3u (∥ a)", "relative_intensity": 0, "raman_active": false, "kinetic_energy": "O 88%", "motion": "stretches Sn–O"}]}, "structure": {"cell": {"a": 6.606, "b": 9.72, "c": 3.393}, "sites": [["La", "4g", 0.0582, 0.3322, 0], ["Sn", "2b", 0, 0, 0.5], ["O", "2d", 0, 0.5, 0.5], ["O", "4g", 0.1692, 0.0732, 0], ["O", "4h", 0.1455, 0.8111, 0.5]], "relaxed_in": "r²SCAN", "starting_structure": "a calculated one from the Open Quantum Materials Database"}, "ground_state": {"method": "r²SCAN", "program": "dft", "energy_above_hull_meV_per_atom": 80, "magnetic_order": "none"}, "notes_on_the_results": {"notes": ["The Born charges, as means over directions and each element's atoms, are 4.23 for La, 4.10 for Sn and −2.51 for O. A line's dipole needn't follow from the mean Born charges, since their principal values run from −3.59 to −1.54 for O."]}, "run_times": {"this_property": ["r²SCAN DFPT Γ-point phonons, permittivity and Born charges with their ground state (16 atoms, 72 k-points, further k-points of its own for the field's response): 60 s on 16 vCPUs (Intel Xeon)."]}}